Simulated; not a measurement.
{"formula": "Mg2SiO4", "space_group": "Imma", "property": "point defect", "of": {"defect": "Al on Si's site"}, "method": {"name": "r²SCAN supercell at one k-point, searched from several starting structures in PBEsol, corrected for its size, and set against HSE06's band edges", "program": "VASP 6.6.1, with our DFT code for the band edges and the permittivity, and pydefect 0.10.1 for the correction", "known_error": "Twenty-four acceptors' levels were 0.26 eV from measured ones on average, and mostly too deep; formation energies were 0.5 eV off for Schottky and Frenkel pairs, nearly all in halides, and a like calculation of neutral oxygen vacancies was 0.8 eV off."}, "notes": ["Charges from +1 to −1 were calculated, in a supercell of 112 atoms whose images lie 10.0 Å apart. There, at one mean-value k-point, away from Γ, VASP relaxed six defect structures with PBEsol, and then, with r²SCAN, the best at each charge that the defect held. A relaxation stops, often at its first step in the second functional, once it is predicted to gain under 4 meV more in the first or 8 meV in the second, and that gain is counted. One that runs out of steps may have up to 50 meV left. The size correction (after Kumagai and Oba) uses a static permittivity of 7.4 to 7.9 by axis.", "Only the nearest neighbours are listed, so longer bonds may be left out.", "The remaining notes are on the crystal's structure and ground state.", "The measured crystal that matches it was made under high pressure, and may be only metastable at normal pressure.", "A real form can lie above another if it is made at high pressure or temperature. DFT can also misrank two forms, as r²SCAN puts rutile above anatase, and hcp Co above bcc.", "The gap in r²SCAN is typically 20 to 30% too narrow, by our tests."], "caution": "Some of these results are doubtful; see the notes after them.", "structure": {"cell": {"a": 5.7, "b": 11.439, "c": 8.248}, "sites": [["Mg", "4a", 0, 0, 0], ["Mg", "4e", 0, 0.25, 0.0289], ["Mg", "8g", 0.25, 0.6275, 0.25], ["Si", "8h", 0, 0.1198, 0.3831], ["O", "4e", 0, 0.25, 0.2828], ["O", "4e", 0, 0.25, 0.7826], ["O", "8h", 0, 0.0098, 0.2553], ["O", "16j", 0.239, 0.1227, 0.4926]], "relaxed_in": "r²SCAN", "starting_structure": "a measured one from the Crystallography Open Database"}, "values": {"stable_charges": null, "transition_levels": null, "formation_energy_with_fermi_level_at_valence_band_top_eV": null, "formation_energy_with_fermi_level_in_mid_gap_eV": null}, "ground_state": {"method": "r²SCAN", "program": "our DFT code", "energy_above_hull_meV_per_atom": 38, "magnetic_order": "none"}, "notes_on_the_results": {"notes": ["The band edges are HSE06's, by our DFT code, 6.6 eV apart. Aligned by the mean electrostatic potential, HSE06's valence-band top lies 0.90 eV below r²SCAN's, and its conduction-band bottom 0.18 eV above r²SCAN's, whose gap is 5.56 eV with the supercell's settings. Unless it is said below, a deep level stays put while those edges move, so its depth changes by that edge's shift.", "The defect's levels aren't settled, since at a charge of +1 a run didn't finish or didn't settle.", "The study goes on without counting those runs of the defect, so none of the numbers below is settled. That leaves no calculated state at a charge of +1, though one there may be stable. It may lie far lower, so any formation energy below may be far too high, and any charge beyond those that were calculated is a guess. As the Fermi level rises through the gap, the defect's charge goes from 0 to −1. (0/−1) lies 1.58 eV above the valence-band top and 5.05 eV below the conduction-band bottom: its hole traps itself on a single O (one with 1 Al and 3 Mg neighbours). That comes from the closed shell's own orbital, counted from the band edge, which avoids the self-interaction that spreads such a carrier. This level moves with that edge, so HSE06's shift is no part of its depth.", "At a charge of −1, it has 4 O at 1.75 to 1.82 Å, where Si had 4 O at 1.64 to 1.70 Å. At a charge of 0 the defect has the trapped hole. 74% of its orbital is on one O, with 9% on another O nearby. The first O's bond to Al, of 1.75 Å, lengthens by 0.10 Å, and its 3 bonds to Mg, of 1.96 to 2.03 Å, lengthen by between 0.10 and 0.19 Å.", "Formation energy, not settled: −0.26 eV with the Fermi level in mid-gap (1.48 eV at the valence-band top and −3.57 eV at the conduction-band bottom), under the conditions of growth that favour the defect most, with chemical potentials, counted from the elements at 0 K, of −6.55 eV for Al and −6.89 eV for Si, in equilibrium with solid Mg₁₄Si₅O₂₄, solid MgAl₂O₄ from the Materials Project and solid Mg₃₂Si₁₆O₆₃(O₂). Where the energy is below zero, the defect would form until it had moved the Fermi level. These energies put the crystal 11 meV per atom above its competing phases of other formulas, which is within the functional's error, so it is taken as level with them, which narrows the chemical potentials' range or fixes them.", "At a charge of 0 the defect can capture an electron from the conduction-band bottom, which frees 5.05 eV. Its luminescence isn't settled, since its levels aren't, so these numbers are only for information. The atoms then move, by 1.6 amu^½ Å in mass-weighted distance, and give 1.34 eV to phonons, so the emission peaks at 3.71 eV. Of that relaxation, 0.42 eV is the correction for the cell's size, mostly for the ions' polarisation beyond it. The motion and its forces are only those within the cell. By the forces that set off that motion, the phonons' mean energy is 72 meV, and so the Huang–Rhys factor is 19. That makes the band 0.73 eV wide at half its height in the cold, and 0.78 eV at 300 K. The two states' parabolas cross 2.6 eV up, which is the classical barrier to capture without light. Any error in HSE06's gap passes into these energies.", "At a charge of +1 at least one starting structure didn't settle, or rearranged the whole cell, and is left out.", "The remaining notes are on the crystal's structure and ground state.", "The crystal lies 38 meV per atom above another structure of this formula, a measured one (COD 9014297) in space group Pnma."]}, "run_times": {"this_property": ["Our DFT code, r²SCAN single point (28 atoms, 32 k-points): 9 s on 4 vCPUs (Intel Xeon 6975P-C).", "Our DFT code, HSE06 single point (28 atoms, 32 k-points): 71 s on 16 vCPUs (AMD EPYC).", "Our DFT code, r²SCAN single point with band energies (28 atoms, 75 k-points, bands at 4 k-points): 12 s on 4 vCPUs (Intel Xeon 6975P-C).", "Our DFT code, r²SCAN DFPT Γ-point phonons, permittivity and Born charges with their ground state (28 atoms, 32 k-points, further k-points of its own for the field's response): 82 s on 4 vCPUs (AMD EPYC 9R05).", "pydefect, finite-size charge corrections, 12 runs: 2 to 5 s each on 4 vCPUs (Intel Xeon), summing to 30 s.", "Its runs, timed or not, include those on the perfect crystal, and any on an element, but not those behind its hull of competing phases."]}}